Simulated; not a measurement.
{"formula": "Ta2WTe2Se4", "space_group": "P3m1", "property": "plasma frequency and Fermi velocity", "method": {"name": "r²SCAN+rVV10", "program": "The DFT code and BoltzTraP2 26.3.1", "known_error": "In our tests on 28 metals, its plasma frequencies missed the measured ones by 13% in the median and were mostly too high, most of all in the magnets Fe and FeSn, at 1.7 and 2.6 times the measured."}, "notes": ["BoltzTraP2 interpolated the bands from 314 irreducible k-points. The sums over the Fermi surface are at 300 K, without spin–orbit coupling. The plasma frequency is Drude's, unscreened. All electrons are taken to have one mean free path λ, which isn't calculated. Correlations that make electrons heavier are left out.", "These are the figures of the magnetic order that is given, and can change much with that order.", "The remaining notes are on the crystal's structure and ground state.", "The magnetic orders were compared without spin–orbit coupling, which is strong on Ta, and can change which is lowest.", "r²SCAN+rVV10 can give a metal moments that are too large, or that the real one lacks, and can choose the wrong order."], "caution": "Some of these results are doubtful; see the notes after them.", "structure": {"cell": {"a": 3.479, "c": 20.732}, "sites": [["Ta", "1a", 0, 0, 0], ["Ta", "1b", "1/3", "2/3", 0.3131], ["W", "1a", 0, 0, 0.6411], ["Te", "1b", "1/3", "2/3", 0.553], ["Te", "1b", "1/3", "2/3", 0.7291], ["Se", "1a", 0, 0, 0.2332], ["Se", "1a", 0, 0, 0.3931], ["Se", "1b", "1/3", "2/3", 0.0799], ["Se", "1b", "1/3", "2/3", 0.9199]], "relaxed_in": "r²SCAN+rVV10", "starting_structure": "a calculated one from the Alexandria database"}, "values": {"plasma_frequency_eV": 1.6, "rms_fermi_velocity_1e5_m_per_s": 2.58, "resistivity_times_mean_free_path_1e-16_ohm_m2": 54.3, "lowest_plasma_frequency_eV": 0.19, "highest_plasma_frequency_eV": 1.95, "resistivity_times_mean_free_path_along_best_axis_1e-16_ohm_m2": 36.4, "resistivity_times_mean_free_path_along_worst_axis_1e-16_ohm_m2": null, "spin_polarisation_of_current_percent": 3}, "ground_state": {"method": "r²SCAN+rVV10", "program": "dft", "energy_above_hull_meV_per_atom": 22, "magnetic_order": "ferromagnetic", "kind_of_order_is_decided_in_this_method": false}, "notes_on_the_results": {"notes": ["The plasma frequency is 1.95 eV in the ab plane and 0.19 along c, with a root mean square of 1.60.", "The resistivity times λ is 36.4 × 10⁻¹⁶ Ω m² in the ab plane and 2900 along c, with a harmonic mean of 54.3. A product of over 999 isn't given as a value, since it is only rough, and the k-mesh's noise can make it far too low.", "The mean plasma frequency is 1.14 eV for the majority spin and 1.11 eV for the minority spin, which add in squares. In these sums the two spins have 0.10 and 0.25 states per eV and atom, with root-mean-square velocities of 3.41 and 2.14 × 10⁵ m/s. With one relaxation time, the current's spin polarisation is 3%, in favour of the majority spin.", "A plasma frequency under 0.2 eV may be mostly the k-mesh's noise.", "The remaining notes are on the crystal's structure and ground state.", "The magnetic order is undecided, since the lowest states are too close to rank with confidence."]}, "run_times": {"this_property": ["r²SCAN+rVV10 single point with band energies, 5 runs (9 atoms, 450 k-points, spin-polarised): from 24 s (bands at 48 k-points) to 85 s (bands at 320 k-points) on 16 vCPUs (AMD EPYC), summing to 4.5 min.", "BoltzTraP2, band interpolation and Boltzmann transport, 3 runs (9 atoms, 6 bands): from 3 s (48 irreducible k-points) to 3 s (314 irreducible k-points) on 4 vCPUs (AMD EPYC), summing to 9 s.", "Together these used 72 vCPU-minutes."]}}